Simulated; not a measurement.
{"formula": "Ti2PtAuAl2", "space_group": "P-6m2", "property": "magnetic ordering temperature, exchange couplings and magnons", "method": {"name": "r²SCAN linear response, with a classical Monte Carlo", "program": "The DFT code and UppASD 6.0.2"}, "notes": ["The spins are turned slightly, with all the electrons free to relax, and the energy is mapped on E = −Σ J e·e over pairs of unit vectors, so a positive J favours parallel spins.", "The Curie–Weiss temperature is much rougher than an ordering temperature, and can have the wrong sign where couplings compete.", "A coupling's neighbours are the number of such pairs that an atom of its first site has, on average.", "The values leave out spin–orbit coupling.", "The remaining notes are on the crystal's structure and ground state.", "r²SCAN can give a metal moments that are too large, or that the real one lacks, and can choose the wrong order."], "caution": "Some of these results are doubtful; see the notes after them.", "structure": {"cell": {"a": 4.394, "c": 5.697}, "sites": [["Ti", "2g", 0, 0, 0.2403], ["Pt", "1c", "1/3", "2/3", 0], ["Au", "1f", "2/3", "1/3", 0.5], ["Al", "1d", "1/3", "2/3", 0.5], ["Al", "1e", "2/3", "1/3", 0]], "relaxed_in": "r²SCAN", "starting_structure": "a calculated one from the Open Quantum Materials Database"}, "values": {"curie_temperature_K": 65, "mean_field_temperature_K": 221, "curie_weiss_temperature_K": 221, "model_keeps_the_order": true, "magnon_bandwidth_meV": 287, "spin_wave_stiffness_meV_Å2": 115, "exchange_stiffness_pJ_per_m": 0.84, "mean_spins_with_what_they_induce_μB": {"Ti": 0.87}, "chief_couplings": [{"pair": "Ti–Ti", "distance_Å": 2.74, "neighbours": 1, "J_meV": 45.4}, {"pair": "Ti–Ti", "distance_Å": 2.96, "neighbours": 1, "J_meV": 7.9}, {"pair": "Ti–Ti", "distance_Å": 4.39, "neighbours": 6, "J_meV": -0.8}, {"pair": "Ti–Ti", "distance_Å": 5.3, "neighbours": 6, "J_meV": 1.0}, {"pair": "Ti–Ti", "distance_Å": 5.7, "neighbours": 2, "J_meV": -1.7}, {"pair": "Ti–Ti", "distance_Å": 7.19, "neighbours": 12, "J_meV": 0.6}]}, "ground_state": {"method": "r²SCAN", "program": "dft", "energy_above_hull_meV_per_atom": 0, "magnetic_order": "ferromagnetic"}, "notes_on_the_results": {"notes": ["In this calculation it is a metal.", "All of one atom's couplings add up to: Ti +57.2 meV. The model fades them out between 12 and 24 Å, and each sum is of the faded ones, though the chief couplings are given whole.", "In the model this order is stable against every small turn, so no spiral, canting or other order lies lower.", "Moments this small change their size as they turn, which the model leaves out, so the temperatures may be wrong by a factor of two or more. Couplings that oppose this order cancel 31% of those that favour it. The Monte Carlo's figure is sensitive to errors in that share.", "The magnons are from linear spin-wave theory without anisotropy. Their stiffness is the geometric mean of three principal values that run from 53 to 550 meV Å². The higher magnons would be broadened by the electrons' spin flips. The model holds these small moments at a fixed size, so its magnons may be far off.", "The response is on a k-mesh of 1,089 points, with a smearing of 0.1 eV.", "A metal's distant couplings converge slowly. In our test on 142 metals of up to 16 atoms, by the force theorem, a k-mesh 1.5 times as fine, with the couplings faded out by 36 Å, changed the mean-field temperature by a median 1%. It changed those stiffnesses and magnon speeds that we would give as values by a median 3%, and one in ten by over 14%, and it reversed the order's stability against small turns in 9 of the metals."]}, "run_times": {"this_property": ["r²SCAN single point (6 atoms, 180 k-points, spin-polarised, light settings): 9 s on 4 vCPUs (AMD EPYC).", "r²SCAN single point with exchange couplings (6 atoms, 1,089 k-points, spin-polarised): 6.4 min on 8 vCPUs (Intel Xeon).", "UppASD, classical Heisenberg Monte Carlo temperature scan with the model's ground state and spin waves (2 spins and 1,240 couplings per cell, supercells of some thousands of spins): 4.2 min on 4 vCPUs (AMD EPYC).", "Together these used 69 vCPU-minutes."]}}